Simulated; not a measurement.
{"formula": "Li2SnSe3", "space_group": "Cc", "property": "barrier to an ion's migration", "of": {"ion": "Li", "charge": 1, "mechanism": "interstitial", "path": "the easiest"}, "method": {"name": "HSE06 in a supercell, on paths from nudged elastic bands in the learned potential PET-MAD", "program": "The DFT code, with UPET 0.3.1 and ASE 3.30 for the paths", "known_error": "In our tests on 21 barriers of charged defects in insulators, nearly all of them vacancies, HSE06 missed the measured one by 0.16 eV on average and was too low in 17, where r²SCAN missed by 0.13 eV."}, "notes": ["The barrier is the least energy, above the lowest form of one isolated interstitial, at which the hops that were found join into an endless path. The energy to make the interstitial, its binding to other defects, and zero-point motion are left out.", "The supercell has 48 atoms and repeats every 10.6 Å, with the crystal's lattice held. The interstitial is made by adding Li⁺, against a uniform background charge, so no polaron goes with it. The lattice is r²SCAN+rVV10's, and HSE06's own could give another barrier. Nothing is added to HSE06 for the dispersion forces that the ground state's method has. The potential has no notion of charge, so its own energies may be those of another charge.", "The potential's own figures, the hops' lengths and the size corrections come from structures that the learned potential PET-MAD relaxed and DFT didn't. The potential was trained on r²SCAN, and has no notion of charge.", "Each energy has its own size correction, for the strain between the defect and its periodic copies, which the potential finds in a cell of 288 atoms.", "HSE06 samples the supercell's whole zone with one special k-point.", "The limiting hop is that of DFT's path, and needn't be the one that sets the potential's own barrier.", "An element's sites are numbered in the order in which the structure lists them.", "The search follows a limited number of forms and hops, and can miss a lower path.", "Fixed settings of the search for hops, unless a run says otherwise: BFGS relaxes the defect's forms to 0.015 eV/Å or for 150 steps, whichever comes first. Each hop is first relaxed halfway along, in up to 5 of the roomiest ways past the atoms in between. Only hops that may bear on a barrier, and a few more, get a band, by one of those ways. Another way gets one only if its middle lies below that band's top, so a lower way can be missed. A band starts with 5 to 9 images between its ends, and has springs of 1 eV/Å² and the improved tangent. FIRE moves it to 0.3 eV/Å or for 25 steps, and then, with its top image climbing and looser limits for the others, to 0.04 eV/Å or for 80 steps. A band that passes a resting place is split there. A top image that hasn't settled is then moved on its own, by BFGS. A hop is given up if its ends relax to other places, if over 0.12 eV/Å is left on its top image, or if an atom jumps over 2.2 Å between images. In a larger cell BFGS relaxes each form and saddle to 0.01 eV/Å or for 110 steps, with a saddle kept from moving along its unstable mode, or along its band if none is found. It counts as lost there if its fastest atom's distance to one of its 4 nearest neighbours changes by over 0.3 Å. Any band still running 120 minutes into the search is stopped, and so is any relaxation at 180 minutes.", "Fixed settings of the denser bands in PET-MAD: up to 12 hops that still have no saddle, and may decide the easiest path or the barrier that was asked for, get such bands from two starts, and keep the lower. Those have 7 to 35 images between their ends, whatever number the run has set, and springs of 5 eV/Å². FIRE moves them whole for up to 250 steps, and only then do their top images climb, by BFGS. They are given up 220 minutes into the search, and in this potential the search's other two limits on time are 180 minutes longer than usual.", "Fixed settings of DFT's correction of a hop: it takes up to 10 quasi-Newton steps, which start from the potential's force constants and move no atom over 0.2 Å. They end once the next is predicted to change the energy by under 0.02 eV, or 0.06 after the last that is allowed, and that change is added. A saddle whose first forces reach 0.15 eV/Å (rms) is also tested by a step off it, if any step is left. HSE06 takes its own such steps after the semilocal functional's, from that one's geometry and force constants wherever it has settled the cell.", "The values leave out spin–orbit coupling.", "The remaining notes are on the crystal's structure and ground state.", "The gap in r²SCAN+rVV10 is typically 20 to 30% too narrow, by our tests."], "caution": "Some of these results are doubtful; see the notes after them.", "structure": {"cell": {"a": 12.522, "b": 7.21, "c": 7.826, "beta": 120.98}, "sites": [["Li", "4a", 0, 0.0658, 0], ["Li", "4a", 0.1739, 0.4123, 0.5264], ["Sn", "4a", 0.3172, 0.0852, -0.0068], ["Se", "4a", 0.1235, 0.0972, 0.3746], ["Se", "4a", 0.2921, 0.4174, 0.897], ["Se", "4a", 0.4575, 0.0797, 0.3828]], "relaxed_in": "r²SCAN+rVV10", "starting_structure": "a measured one from the Crystallography Open Database"}, "values": {"barrier_eV": 0.31, "path_crosses_the_crystal": "along c", "hops_calculated_in_DFT": [{"between": "form A and form C", "atoms_move_by_Å": [2.24, 1.93], "saddle_above_the_lowest_form_eV": 0.3}, {"between": "form B and form B", "atoms_move_by_Å": [3.43, 2.28], "saddle_above_the_lowest_form_eV": 0.31}, {"between": "form A and form A", "atoms_move_in_step": false, "atoms_move_by_Å": [2.59, 1.93, 1.32], "saddle_above_the_lowest_form_eV": 0.31}, {"between": "form A and form B", "atoms_move_in_step": false, "atoms_move_by_Å": [3.43, 2.28, 1.32], "saddle_above_the_lowest_form_eV": 0.31}, {"between": "form A and form B", "atoms_move_by_Å": [2.64, 1.93], "saddle_above_the_lowest_form_eV": 0.32}, {"between": "form C and form D", "atoms_move_by_Å": [2.42, 2.37], "saddle_above_the_lowest_form_eV": 0.33}, {"between": "form A and form C", "atoms_move_by_Å": [2.63, 2.42, 1.32], "saddle_above_the_lowest_form_eV": 0.34}, {"between": "form B and form C", "atoms_move_by_Å": [2.46, 2.42], "saddle_above_the_lowest_form_eV": 0.34}, {"between": "form A and form C", "atoms_move_by_Å": [3.63, 1.32], "saddle_above_the_lowest_form_eV": 0.36}, {"between": "form C and form C", "atoms_move_by_Å": [2.92, 2.67], "saddle_above_the_lowest_form_eV": 0.36}, {"between": "form B and form D", "atoms_move_by_Å": [2.73, 2.28], "saddle_above_the_lowest_form_eV": 0.36}, {"between": "form A and form D", "atoms_move_by_Å": [3.42, 1.93], "saddle_above_the_lowest_form_eV": 0.36}, {"between": "form C and form D", "atoms_move_in_step": false, "atoms_move_by_Å": [2.92, 2.73], "saddle_above_the_lowest_form_eV": 0.37}, {"between": "form B and form D", "atoms_move_by_Å": [2.46, 2.37], "saddle_above_the_lowest_form_eV": 0.41}, {"between": "form A and form D", "atoms_move_by_Å": [2.63, 2.37, 1.32], "saddle_above_the_lowest_form_eV": 0.42}], "energy_above_the_lowest_form_eV": {"form A": 0.0, "form B": 0.07, "form C": 0.14}, "neighbours_of_the_ion_that_moves_farthest": {"at_the_limiting_saddle": "3 Se at 2.44 to 2.59 Å and 2 Sn at 3.08 to 3.42 Å", "nearest_other_atom_there": "Li at 2.86 Å", "nearest_Se_there_had_they_not_moved": "2.27 to 2.85 Å"}, "size_correction_in_the_barrier_eV": -0.01, "by_the_learned_potential_alone": {"barrier_eV": 0.3, "energies_along_the_limiting_hop_without_size_correction_eV": [0.02, 0.14, 0.29, 0.35, 0.12, 0.08, 0.04], "limiting_hop_bows_by_Å": 0.7}}, "ground_state": {"method": "r²SCAN+rVV10", "program": "dft", "energy_above_hull_meV_per_atom": 0, "magnetic_order": "none"}, "notes_on_the_results": {"notes": ["As the potential relaxes it, without DFT, the interstitial can rest in several forms. Form A is a pair of Li atoms 2.85 Å apart, in place of one on a site of Li1. Form B, which is 0.04 eV higher, is at (0.57, 0.28, 0.15), with 4 Se at 2.57 to 2.92 Å, 2 Sn at 3.15 Å and 2 Li at 2.65 to 2.77 Å. Form C, which is 0.08 eV higher, is at (0.88, 0.21, 0.18), with 4 Se at 2.54 to 2.96 Å, 1 more Se at 3.14 Å, 2 Sn at 3.19 to 3.42 Å and 3 Li at 2.68 to 3.06 Å. Form D, which is 0.19 eV higher, is at (0.71, 0.21, 0.67), with 4 Se at 2.57 to 2.89 Å, 1 Sn at 2.99 Å and 2 Li at 2.69 to 2.90 Å.", "For the lowest interstitial, the other forms and 2 of the other saddles, DFT's energy is that of a structure which the potential relaxed and DFT didn't, since DFT's forces on it were already small.", "For comparison, r²SCAN+rVV10 by the DFT code puts the limiting saddle 0.32 eV above the same form of the interstitial, with the same correction for the cell's size, where HSE06 has 0.31. r²SCAN+rVV10's forces were already small for the interstitial and the saddle, which it left as the potential had relaxed them.", "On the interstitial as the potential had relaxed it, HSE06 found forces of 0.07 eV/Å (rms), for which the change from relaxing, under 0.02 eV, was only estimated. On the saddle as the potential had relaxed it, HSE06 found forces of 0.07 eV/Å (rms), and took 1 step, which moved atoms by up to 0.10 Å.", "Of 40 candidate hops, the potential has a finished band for 31. The search dropped 1 of the 40 beforehand, for lying over about 5 eV halfway or for sliding to another resting place. With no correction for the cell's size, it has the limiting hop's top at 0.35 eV. The lowest hops that this calculation left to the potential are one from form A to form B, of 1.32 Å, with its top at 0.05 eV; one from form B to form C, in which 2 atoms move together, by 2.67 and 2.28 Å, at 0.39 eV; one from form A to form D, in which 2 atoms move together, by 2.69 and 1.93 Å, at 0.44 eV. Those with no finished band include one from form C to form D, of 4.12 Å, whose roughly relaxed middle lies at 0.50 eV.", "HSE06's barrier was sought only for the easiest path. In the semilocal functional, the easiest path takes 0.32 eV, and joining hops into one network in all three directions takes 0.34 eV, by a calculation that rests partly on structures which only the potential relaxed.", "To the potential this lattice is squeezed, with a mean pressure of 0.7 GPa, which can shift its own values.", "In the supercell the potential has 0.30 eV for the saddle that limits its own easiest path, and on the same structures, with no atom moved, a second potential, PET-OMat, has 0.32 eV."]}, "run_times": {"this_property": ["HSE06 single point, 32 runs: from 24 s (12 atoms, 3×3×3 k-mesh) to 61 s (49 atoms, 1 k-point, charged cell) on 16 vCPUs, summing to 26 min.", "The learned potential PET-MAD, relaxations and nudged elastic bands for an interstitial's hops, then single points of the smaller cell in PET-OMat (49 atoms, at least 31 paths, minima and saddles relaxed again with 289 atoms): 18 min on 16 vCPUs (Intel Xeon).", "The learned potential PET-MAD, finite-difference Hessian to precondition DFT's steps, 18 runs (49 atoms): 23 to 29 s each on 4 vCPUs, summing to 7.7 min.", "r²SCAN+rVV10 single point, 18 runs (49 atoms, 1 k-point, charged cell): 17 to 71 s each on 4 vCPUs, summing to 11 min.", "Together these used 13 vCPU-hours."]}}